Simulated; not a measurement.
{"material": "amorphous Ge₃₃Se₃₆Te₃₁", "family": "infrared chalcogenide glasses", "design": {"base": "Ge", "second": "Te", "second_percent": 31, "third": "Se", "third_percent": 36, "fourth": null, "fourth_percent": 0}, "nominal_atomic_percent": {"Ge": 33.0, "Se": 36.0, "Te": 31.0}, "method": "One cell of this glass, which learned potentials quenched from the melt and DFT then relaxed. One cell's values scatter about the glass's. The melts were cooled under a load, which was chosen to bring six trial glasses near their measured densities. So fast a quench leaves more disorder than a real glass has, and the composition may really crystallise or unmix. VASP then calculated the cells in r²SCAN+rVV10 at one k-point, without spin. A cell counts as relaxed if no force is over 0.15 eV/Å. A learned potential proposes how the ions follow a strain or a field, and directions in which it slides are pinned. That can leave one cell's modulus a fifth too high. The moduli are Voigt's averages, an upper bound. Neighbours are counted within 0.4 Å of the sum of their covalent radii but not across four-membered rings, and their means are over the atoms. The mean bond length averages each kind of bond's median. The formation energy is from the elements' crystals and molecules, whose runs had their own cutoff and k-meshes, with no correction. The electrons' responses are plain r²SCAN's. The spectrum is of independent electrons on a finer mesh, with the empty bands raised by HSE06's shift. Tauc's line is fitted where α is 100,000 to 400,000 per cm. The index is at 1550 nm, from that spectrum alone. The index leaves out the defects' absorption, below the Tauc gap or under 0.25 eV in r²SCAN. A nearly gapless cell's index can be a fifth from the others'.", "check_against_measurements": {"summary": "Against measurements on chalcogenide films and glasses, this method's mean error, and its root-mean-square error in a change, were: density 3% low and 4% (32 cases, and 1 with no value); Young's modulus 14% low and 20% (32 cases); index 7% high and 11% (18 cases); dielectric constant κ 4% high and 24% (8 cases, and 2 with no value); Tauc gap 22% low and 29% (27 cases). Over amorphous materials of all sorts, they were 1% high and 2% for 50 bond lengths, and 1% high and 13% for 53 coordination numbers. Between like materials the Tauc gap did no better than predicting no change. There were too few cases to judge dielectric constant κ. No formation energy or thermal conductivity was compared.", "properties": {"density": {"bar": "met", "least_change_taken_as_resolved": "10%"}, "Young's modulus": {"bar": "missed, with an error in a change of 20%, against a bar of 13% and 44% for predicting no change", "least_change_taken_as_resolved": "22%"}, "refractive index": {"bar": "missed, with an error in a change of 11%, against a bar of 3.5% and 22% for predicting no change", "least_change_taken_as_resolved": "13%"}, "mean bond length": {"bar": "missed, with an error in a change of 2.7% among films, against a bar of 2% and 22% for predicting no change", "least_change_taken_as_resolved": "4%"}, "mean coordination number": {"bar": "missed, with an error in a change of 13% (15% among films), against a bar of 10% and 69% for predicting no change", "least_change_taken_as_resolved": "17%"}}, "failed": {"Tauc gap, between like materials": "an error in a change of 29%, against a bar of 9% and 24% for predicting no change"}}, "atoms_in_the_cell": {"Ge": 33, "Se": 36, "Te": 31}, "density_g_per_cm3": 4.793, "youngs_modulus_gpa": 17.945, "mean_coordination": 2.64, "mean_bond_length_angstrom": 2.507, "formation_energy_ev_per_atom": -0.085, "bulk_modulus_gpa": 14.03, "shear_modulus_gpa": 6.973, "failures": [], "structure_from_the_learned_potential": {"cubic_cell_side_angstrom": 14.655, "positions_angstrom": {"Ge": [[6.14, 13.365, 6.449], [5.582, 9.788, 8.56], [9.503, 6.102, 14.436], [6.405, 7.371, 8.193], [11.484, 4.615, 9.484], [3.145, 6.543, 3.49], [0.694, 1.491, 2.832], [12.547, 7.0, 2.387], [3.716, 0.768, 8.634], [13.265, 4.094, 1.004], [13.597, 12.718, 2.801], [12.258, 13.557, 12.094], [6.84, 4.332, 12.547], [12.558, 11.455, 10.812], [2.378, 1.188, 5.724], [0.025, 7.037, 5.353], [2.622, 6.121, 10.788], [11.795, 0.467, 9.049], [11.014, 8.427, 9.019], [10.354, 3.971, 13.347], [4.16, 8.1, 0.499], [12.628, 10.868, 14.223], [7.488, 1.724, 1.555], [5.965, 5.302, 1.617], [8.526, 0.948, 4.432], [3.41, 9.442, 11.807], [3.159, 8.476, 6.505], [12.56, 14.143, 5.464], [0.393, 3.493, 11.206], [13.4, 5.868, 8.613], [5.077, 13.03, 11.563], [8.53, 9.8, 6.241], [0.759, 14.5, 10.691]], "Se": [[7.109, 7.987, 5.885], [3.616, 8.738, 4.186], [8.431, 14.438, 6.424], [12.823, 5.913, 6.308], [8.489, 2.579, 12.602], [4.178, 6.596, 7.48], [14.118, 0.984, 9.016], [13.987, 10.359, 12.348], [5.427, 10.507, 10.904], [0.83, 8.546, 6.965], [13.231, 7.956, 9.724], [14.035, 8.444, 3.566], [3.708, 10.611, 7.364], [4.849, 4.86, 3.663], [1.576, 5.344, 4.764], [2.353, 14.005, 7.259], [1.905, 8.521, 10.298], [4.402, 7.565, 12.856], [13.946, 0.064, 1.568], [6.417, 1.735, 3.728], [14.289, 14.592, 12.769], [6.258, 7.641, 1.5], [7.805, 6.449, 12.737], [12.124, 3.971, 11.639], [11.321, 12.865, 14.159], [11.124, 9.035, 14.118], [14.149, 10.863, 1.378], [10.668, 0.342, 11.141], [12.689, 4.79, 3.246], [11.641, 2.537, 0.181], [0.831, 3.213, 1.168], [3.851, 2.565, 7.056], [1.241, 5.281, 12.623], [2.403, 6.693, 1.246], [11.376, 12.762, 3.654], [10.284, 7.601, 2.95]], "Te": [[7.71, 12.917, 12.374], [9.464, 14.612, 2.161], [6.664, 13.047, 0.221], [5.91, 11.909, 4.111], [1.829, 12.211, 10.124], [9.813, 9.713, 1.565], [10.983, 2.618, 7.819], [5.544, 0.958, 14.626], [2.688, 1.591, 10.961], [1.066, 4.779, 8.809], [7.527, 11.512, 8.016], [11.073, 9.38, 6.57], [0.108, 12.529, 5.078], [4.797, 4.161, 14.224], [8.358, 4.337, 1.707], [3.148, 0.732, 3.277], [10.235, 10.316, 10.644], [7.974, 3.171, 9.157], [9.504, 6.285, 9.29], [2.403, 11.212, 13.433], [9.488, 4.932, 5.621], [13.168, 6.462, 14.558], [5.566, 4.168, 10.279], [5.972, 14.507, 9.482], [10.421, 2.655, 4.175], [8.518, 11.235, 4.069], [7.168, 3.947, 6.601], [11.275, 12.87, 7.655], [14.643, 2.151, 5.273], [3.987, 10.626, 0.957], [13.817, 11.842, 8.574]]}}, "structure_relaxed_by_dft": {"cubic_cell_side_angstrom": 14.715, "positions_angstrom": {"Ge": [[6.69, 13.294, 6.791], [5.674, 9.775, 8.719], [9.455, 6.055, 14.496], [6.464, 7.337, 8.292], [11.606, 4.61, 9.535], [3.204, 6.623, 3.556], [0.538, 1.488, 2.71], [12.548, 6.983, 2.515], [3.559, 0.842, 8.41], [13.243, 4.122, 1.022], [13.527, 12.747, 2.808], [12.387, 13.585, 12.141], [6.849, 4.25, 12.61], [12.659, 11.473, 10.907], [2.27, 1.201, 5.54], [0.083, 7.09, 5.43], [2.748, 6.229, 10.949], [11.952, 0.472, 9.031], [11.12, 8.447, 8.989], [10.371, 3.984, 13.37], [4.156, 8.243, 0.614], [12.647, 10.921, 14.317], [7.291, 1.628, 1.545], [5.947, 5.347, 1.6], [8.488, 0.972, 4.335], [3.465, 9.561, 11.936], [3.247, 8.557, 6.577], [12.541, 14.17, 5.439], [0.472, 3.607, 11.357], [13.535, 5.875, 8.695], [5.292, 13.046, 11.676], [8.647, 9.838, 6.226], [0.832, 14.611, 10.694]], "Se": [[7.186, 8.037, 5.991], [3.675, 8.836, 4.251], [8.666, 14.625, 6.432], [12.967, 5.904, 6.376], [8.534, 2.525, 12.686], [4.241, 6.645, 7.537], [14.262, 1.061, 9.031], [13.988, 10.285, 12.461], [5.562, 10.525, 11.071], [0.906, 8.642, 7.007], [13.339, 7.998, 9.721], [14.049, 8.457, 3.646], [3.804, 10.661, 7.548], [4.908, 4.941, 3.697], [1.647, 5.413, 4.836], [2.28, 14.048, 7.055], [2.007, 8.621, 10.397], [4.428, 7.711, 13.036], [13.724, 0.072, 1.569], [6.318, 1.733, 3.77], [14.435, 14.634, 12.791], [6.295, 7.701, 1.513], [7.77, 6.398, 12.787], [12.167, 3.885, 11.707], [11.405, 12.957, 14.209], [11.018, 9.167, 14.237], [14.147, 10.898, 1.417], [10.833, 0.344, 11.134], [12.759, 4.754, 3.315], [11.639, 2.567, 0.173], [0.738, 3.211, 1.061], [3.742, 2.616, 6.834], [1.245, 5.405, 12.739], [2.456, 6.74, 1.312], [11.337, 12.661, 3.736], [10.251, 7.455, 3.031]], "Te": [[7.972, 13.251, 12.091], [9.185, 14.545, 2.065], [6.509, 12.961, 14.408], [5.719, 12.172, 4.626], [1.933, 12.317, 10.194], [9.804, 9.618, 1.698], [11.065, 2.636, 7.834], [5.457, 0.863, 14.536], [2.794, 1.657, 10.849], [1.176, 4.86, 8.961], [7.829, 11.372, 8.279], [11.199, 9.49, 6.515], [0.122, 12.657, 5.002], [4.767, 4.17, 14.284], [8.302, 4.232, 1.666], [3.001, 0.712, 3.089], [10.341, 10.286, 10.689], [8.127, 3.089, 9.244], [9.631, 6.284, 9.299], [2.542, 11.52, 13.373], [9.419, 4.923, 5.558], [13.136, 6.509, 14.711], [5.646, 3.986, 10.307], [5.814, 14.428, 9.019], [10.417, 2.651, 4.194], [8.315, 11.482, 4.173], [7.21, 3.843, 6.703], [11.414, 12.897, 7.706], [14.636, 2.235, 5.147], [3.69, 10.718, 1.145], [13.968, 11.95, 8.722]]}}, "run_times": ["melt and quench on a learned NEP in LAMMPS, and an anneal on PET-MAD-S 1.6, 6 runs (100 atoms): 972 to 1,108 s each on 4 vCPUs (AMD EPYC, Intel Xeon).", "r²SCAN+rVV10 relaxation in VASP, 6 runs (100 atoms): 653 to 1,612 s each on 16 vCPUs (AMD EPYC, Intel Xeon).", "r²SCAN response to a field in VASP, with no result: 7,914 s on 16 vCPUs (AMD EPYC).", "r²SCAN+rVV10 elastic constants in VASP, 6 runs (100 atoms): 889 to 1,703 s each on 16 vCPUs (AMD EPYC).", "HSE06 levels in VASP, 4 runs (100 atoms): 177 to 363 s each on 16 vCPUs (AMD EPYC, Intel Xeon).", "r²SCAN optical spectrum in VASP, 4 runs (100 atoms): 346 to 1,054 s each on 16 vCPUs (AMD EPYC, Intel Xeon).", "r²SCAN response to a field in VASP, 3 runs (100 atoms): 2,508 to 4,986 s each on 16 vCPUs (AMD EPYC).", "r²SCAN+rVV10 force constants in VASP, 3 runs (100 atoms): 686 to 1,226 s each on 16 vCPUs (AMD EPYC, Intel Xeon)."]}